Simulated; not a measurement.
{"formula": "CsSc(SeO3)2", "space_group": "Pnma", "property": "lattice thermal conductivity", "of": {"temperature_K": 600}, "method": {"name": "the phonons' Boltzmann equation by relaxation times, with three-phonon and isotope scattering, and wave-like tunnelling between branches, on forces from r²SCAN", "program": "The DFT code and phono3py 4.13, with our own scripts for the force constants", "known_error": "In our tests near 300 K, some in PBEsol, crystals that were too anharmonic for this method or had imaginary modes came out at 0.3 to 4 times the measured value."}, "notes": ["An element's sites are numbered in the order in which the structure lists them.", "Wavevectors q are in the reciprocal axes of the conventional cell.", "The remaining notes are on the crystal's structure and ground state.", "The gap in r²SCAN is typically 20 to 30% too narrow, by our tests."], "caution": "Some of these results are doubtful; see the notes after them.", "values": {"conductivity_W_per_m_K": null}, "structure": {"cell": {"a": 17.629, "b": 5.629, "c": 7.015}, "sites": [["Cs", "4c", 0.1064, 0.25, 0.1299], ["Sc", "4c", 0.3705, 0.25, 0.1465], ["Se", "4c", 0.0314, 0.25, 0.6091], ["Se", "4c", 0.2505, 0.25, 0.5844], ["O", "4c", 0.315, 0.25, 0.405], ["O", "4c", 0.4348, 0.25, 0.8848], ["O", "8d", 0.0524, 0.0139, 0.7518], ["O", "8d", 0.1953, 0.0164, 0.5209]], "relaxed_in": "r²SCAN", "starting_structure": "a measured one from the Crystallography Open Database"}, "ground_state": {"method": "r²SCAN", "program": "dft", "energy_above_hull_meV_per_atom": 0, "magnetic_order": "none"}, "notes_on_the_results": {"notes": ["The conductivity isn't settled, since the fitted force constants give imaginary phonons, among them one of 9i cm⁻¹ at q = (0, 1/5, 0) (in the Brillouin zone of Pnma), with 46% of its kinetic energy on O (17% on O1 and 16% on O4), 24% on Cs, 19% on Se (14% on Se1) and 11% on Sc, which may be the fit's error or a real instability.", "With the imaginary modes simply left out, phono3py gives 0.74 W/(m K) at 600 K, as a mean over directions, with principal values from 0.49 to 0.91. That is by relaxation times and tunnelling, and without four-phonon scattering. It may be far off, and counts as no value. In our test in DFT, five real crystals with modes of up to 110i cm⁻¹ came out at 0.3 to 1.9 times their measured conductivities.", "In its harmonic spectrum, by frozen waves, a mode at Γ or on the zone's boundary is too soft, beside the calculation's noise, to be sure of its frequency or that it's real."]}, "run_times": {"this_property": ["Drawing of randomly displaced supercells: 3 s on 4 vCPUs (AMD EPYC).", "r²SCAN single point, 40 runs: from 10 s (120 atoms, 2 k-points) to 88 s (200 atoms, 3 k-points) on 16 vCPUs, summing to 20 min.", "r²SCAN DFPT permittivity and Born charges with their ground state (40 atoms, 16 k-points, further k-points of its own for the field's response): 42 s on 16 vCPUs (AMD EPYC).", "phono3py, harmonic phonons, after a fit of force constants to given forces (40 atoms, 105 q-points): 3.2 min on 16 vCPUs (Intel Xeon).", "phono3py, phonon Boltzmann transport by relaxation times with three-phonon scattering, after a fit of force constants to given forces (40 atoms, 105 q-points): 5.2 min on 16 vCPUs (Intel Xeon).", "Together these used 7.8 vCPU-hours."]}}